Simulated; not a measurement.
{"formula": "Hf4MoGe3", "space_group": "I4/mcm", "property": "electric field gradients and quadrupole couplings", "method": {"name": "r²SCAN", "program": "dft", "known_error": "In our tests on 74 crystals, 83 quadrupole couplings of various elements lay typically 10% from the measured ones, and within 25% four times in five, though small ones can be far off."}, "notes": ["The gradients are for atoms at rest. Vzz is the tensor's principal value of largest size. A coupling is the size of eQVzz/h, for the isotope's tabulated quadrupole moment Q (Stone, IAEA, INDC(NDS)-0833, 2021). A site's number counts its element's sites in the structure's order.", "Spin–orbit coupling is left out, which can move the gradients at and beside Hf. In our tests it moved some heavy elements' by next to nothing, and Bi's in Bi₂Se₃ by over half."], "caution": "Some of these results are doubtful; see the notes after them.", "values": {"sites": {"Hf": {"Vzz_1e21_V_per_m2": -5.99, "asymmetry": 0.35, "isotope": "177Hf", "quadrupole_coupling_size_MHz": 488, "highest_NQR_line_MHz": 103}, "Mo": {"Vzz_1e21_V_per_m2": -7.76, "asymmetry": 0.0, "isotope": "95Mo", "quadrupole_coupling_size_MHz": 4.13, "highest_NQR_line_MHz": 1.24}, "Ge1": {"Vzz_1e21_V_per_m2": 11.1, "asymmetry": 0.0, "Vzz_axis": "along c (towards a neighbouring Ge)", "isotope": "73Ge", "quadrupole_coupling_size_MHz": 52.4, "highest_NQR_line_MHz": 8.73}, "Ge2": {"Vzz_1e21_V_per_m2": 6.85, "asymmetry": 0.27, "Vzz_axis": "along c", "isotope": "73Ge", "quadrupole_coupling_size_MHz": 32.5, "highest_NQR_line_MHz": 5.38}}}, "structure": {"cell": {"a": 10.418, "c": 5.271}, "sites": [["Hf", "16k", 0.0787, 0.22, 0], ["Mo", "4b", 0, 0.5, 0.25], ["Ge", "4a", 0, 0, 0.25], ["Ge", "8h", 0.1576, 0.6576, 0]], "relaxed_in": "r²SCAN", "starting_structure": "a calculated one from the Alexandria database"}, "ground_state": {"method": "r²SCAN", "program": "dft", "energy_above_hull_meV_per_atom": 56, "magnetic_order": "none"}, "notes_on_the_results": {"notes": ["By Löwdin's projections, Ge1's p orbital along the axis of Vzz holds 0.86 electrons, and the two across it 1.11 each on average; Ge2's p orbital along the axis of Vzz holds 1.00 electrons, and the two across it 1.07 each on average. These counts move charge from anions to cations, so they compare only between sites with like neighbours, and to about 0.03 electron. In our tests such counts followed large changes of a gradient, but not always those of about 10%.", "At Hf and Mo, a coarser mesh of k-points may change the gradient by up to a quarter, or by 0.04 × 10²¹ V/m² where it is small."]}, "run_times": {"this_property": ["r²SCAN single point with electric field gradients (16 atoms, 648 k-points): 37 s on 16 vCPUs (Intel Xeon).", "r²SCAN single point with electric field gradients (16 atoms, 320 k-points): 73 s on 4 vCPUs (Intel Xeon).", "r²SCAN single point (16 atoms, 320 k-points): 1.7 min on 4 vCPUs (Intel Xeon).", "Together these used 22 vCPU-minutes."]}}